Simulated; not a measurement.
{"formula": "Pd2Zn", "space_group": "I4/mmm", "property": "orbital make-up of the electronic states", "method": {"name": "r²SCAN, with Löwdin's projections of the states", "program": "our DFT code", "known_error": "In our tests on 61 crystals, our DFT code and VASP agreed within 0.05 eV on a centre and 1 point on a share nine times in ten, but another choice of orbitals often changes a share by 10 to 60% of itself, and typically moves a centre by 0.1 eV, or by 0.3 for an early metal's d and 0.7 for a metal's p."}, "notes": ["Our DFT code projects the states on free atoms' orbitals, made orthogonal by Löwdin's method, and our own script averages over energy, so counts and shares are approximate.", "A shell's centre is the mean energy of the middle 80% of its filled states, over all its element's atoms, and its marks are the means around their 10% and 90% points. Its count includes its share of the bonds, so a formally empty shell has one too.", "In our tests against measurement (in arXiv:1505.05245 and arXiv:2007.11150), r²SCAN put the d states of Zn and Cd 1.6 to 3.2 eV too high.", "Energies are from the Fermi level, and states are counted down to −12 eV, or −17 for Zn 3d. A shell may have gaps between its marks, so its centre is a mean and needn't be a level. Weight in a distant band can pull a mark far out, and the centre too.", "Densities of states are of both spins, and are converged to about 5%, except beside narrow peaks and in dips. Those at the Fermi level are averaged over about 0.1 eV, so beside a steep edge they take in its tail."], "caution": "Some of these results are doubtful; see the notes after them.", "values": {"filled_shells": {"Pd 4d": {"electrons_per_atom": 9.5, "centre_eV": -2.61, "lower_mark_eV": -4.6, "upper_mark_eV": -0.9}, "Zn 3d": {"electrons_per_atom": 10.0, "centre_eV": -7.14, "lower_mark_eV": -7.5, "upper_mark_eV": -6.3}}, "states_at_the_fermi_level_per_eV_per_atom": 0.3, "mean_states_per_eV_per_atom_in_ranges_from_the_fermi_level": {"−1.5 to 0 eV": 1.11, "−0.3 to 0 eV": 0.32, "0 to 0.3 eV": 0.28, "0 to 1.5 eV": 0.27}, "shares_at_the_fermi_level_percent": {"Pd 4d": 55, "Zn 3d": 1, "the rest": 44}, "states_at_the_fermi_level_per_eV_per_atom_of_its_element": {"Pd 4d": 0.25, "Zn 3d": 0.007}}, "structure": {"cell": {"a": 2.894, "c": 10.207}, "sites": [["Pd", "4e", 0, 0, 0.3447], ["Zn", "2a", 0, 0, 0]], "relaxed_in": "r²SCAN", "starting_structure": "a calculated one from the Alexandria database"}, "ground_state": {"method": "r²SCAN", "program": "our DFT code", "energy_above_hull_meV_per_atom": 13, "magnetic_order": "none"}, "notes_on_the_results": {"notes": ["Within 1.5 eV of the Fermi level the density of states, per eV and atom and averaged over about 0.1 eV, is highest (2.06) at −0.90 eV. It stays above half of that from −1.63 to −0.68 eV, which reaches beyond those 1.5 eV. Within 1.5 eV of the Fermi level it is lowest (0.25) at +0.95 eV.", "The rest of the states lies in shells that aren't named, such as most elements' outer s, or in no orbital, as between the atoms. At the Fermi level it is so large that the named shells are a poor description. Most metals' empty p shells aren't projected on, so their neighbours' counts and shares take in part of that weight.", "The remaining notes are on the crystal's structure and ground state.", "The crystal lies 13 meV per atom above another structure of this formula, one from the Materials Project in space group Pnma."]}, "run_times": {"this_property": ["Our DFT code, r²SCAN single point with density of states (3 atoms, 13×13×13 k-mesh, 23×23×23 k-mesh for the density of states): 22 s on 4 vCPUs (AMD EPYC)."]}}